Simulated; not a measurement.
{"formula": "Sc5In2Ga2", "space_group": "Cmce", "property": "orbital make-up of the electronic states", "method": {"name": "r²SCAN, with Löwdin's projections of the states", "program": "our DFT code", "known_error": "In our tests on 61 crystals, our DFT code and VASP agreed within 0.05 eV on a centre and 1 point on a share nine times in ten, but another choice of orbitals often changes a share by 10 to 60% of itself, and typically moves a centre by 0.1 eV, or by 0.3 for an early metal's d and 0.7 for a metal's p."}, "notes": ["Our DFT code projects the states on free atoms' orbitals, made orthogonal by Löwdin's method, and our own script averages over energy, so counts and shares are approximate.", "A shell's centre is the mean energy of the middle 80% of its filled states, over all its element's atoms, and its marks are the means around their 10% and 90% points. Its count includes its share of the bonds, so a formally empty shell has one too.", "Energies are from the Fermi level, and states are counted down to −17 eV. A shell may have gaps between its marks, so its centre is a mean and needn't be a level. Weight in a distant band can pull a mark far out, and the centre too.", "Densities of states are of both spins, and are converged to about 5%, except beside narrow peaks and in dips. Those at the Fermi level are averaged over about 0.1 eV, so beside a steep edge they take in its tail.", "The rest of the states lies in shells that aren't named, such as most elements' outer s, or in no orbital, as between the atoms. Most metals' empty p shells aren't projected on, so their neighbours' counts and shares take in part of that weight.", "The d shell of Sc is wide enough to take in part of the neighbours' states, so its weight in the filled states and at the Fermi level can be too high.", "These states are calculated without spin–orbit coupling, which would split In 5p."], "caution": "The crystal's structure or ground state is in some doubt; see the notes after the results.", "values": {"filled_shells": {"Sc 3d": {"electrons_per_atom": 1.7, "centre_eV": -1.44, "lower_mark_eV": -4.7, "upper_mark_eV": -0.2}, "In 5s": {"electrons_per_atom": 1.3, "centre_eV": -5.64, "lower_mark_eV": -6.9, "upper_mark_eV": -3.0}, "In 5p": {"electrons_per_atom": 2.5, "centre_eV": -1.84, "lower_mark_eV": -4.6, "upper_mark_eV": -0.5}, "Ga 4s": {"electrons_per_atom": 1.2, "centre_eV": -6.56, "lower_mark_eV": -8.2, "upper_mark_eV": -3.9}, "Ga 4p": {"electrons_per_atom": 2.8, "centre_eV": -2.01, "lower_mark_eV": -5.1, "upper_mark_eV": -0.7}}, "states_at_the_fermi_level_per_eV_per_atom": 0.78, "mean_states_per_eV_per_atom_in_ranges_from_the_fermi_level": {"−1.5 to 0 eV": 0.79, "−0.3 to 0 eV": 0.54, "0 to 0.3 eV": 0.95, "0 to 1.5 eV": 0.92}, "shares_at_the_fermi_level_percent": {"Sc 3d": 74, "In 5p": 15, "Ga 4p": 5, "In 5s": 1, "the rest": 4}, "states_at_the_fermi_level_per_eV_per_atom_of_its_element": {"Sc 3d": 1.05, "In 5s": 0.034, "In 5p": 0.53, "Ga 4s": 0.011, "Ga 4p": 0.18}}, "structure": {"cell": {"a": 15.057, "b": 7.353, "c": 7.18}, "sites": [["Sc", "4a", 0, 0, 0], ["Sc", "16g", 0.1264, 0.1846, 0.3208], ["In", "8d", 0.2211, 0, 0], ["Ga", "8f", 0, 0.1208, 0.6231]], "relaxed_in": "r²SCAN", "starting_structure": "a calculated one from the Alexandria database"}, "ground_state": {"method": "r²SCAN", "program": "our DFT code", "energy_above_hull_meV_per_atom": 57, "magnetic_order": "ferromagnetic", "kind_of_order_is_decided_in_this_method": false}, "notes_on_the_results": {"notes": ["Within 1.5 eV of the Fermi level the density of states, per eV and atom and averaged over about 0.1 eV, is highest (1.26) at −0.80 eV. It stays above half of that from −1.63 to −0.58 eV, which reaches beyond those 1.5 eV. Within 1.5 eV of the Fermi level it is lowest (0.41) at −0.30 eV.", "The remaining notes are on the crystal's structure and ground state.", "The magnetic order is undecided, since the lowest states are too close to rank with confidence. DFT often gives a metal weak moments that the real one lacks, so this one's may not be real."]}, "run_times": {"this_property": ["Our DFT code, r²SCAN single point with density of states, 2 runs (18 atoms, 900-point k-mesh for the density of states, spin-polarised): 3.4 min (180 k-points) and 4.5 min (8×8×8 k-mesh) on 16 vCPUs (Intel Xeon)."]}}